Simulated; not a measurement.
{"formula": "WFe3Al2", "space_group": "P4/mmm", "property": "Bader charges", "method": {"name": "r²SCAN, with Bader's analysis of the density", "program": "our DFT code", "known_error": "In our tests on over 100 crystals, our DFT code's and VASP's mean charges of an element differed by 0.01 e in the median, and by about 0.3 e at most, in perchlorates, where our DFT code's match a calculation with all the electrons."}, "notes": ["Sites are numbered by element in the order of the structure's list, and are given only where an element's atoms differ by 0.05 e or more.", "A Bader charge is not an oxidation state: in a salt it's usually smaller, and in an alloy it also counts how the atoms share the space.", "Our own script averages the atoms' charges, and gives any maximum of the density on a bond between two like atoms of a non-metal or metalloid to those atoms.", "Electrons between the atoms, as in an electride, count as an atom's unless the density has a maximum there.", "The values leave out spin–orbit coupling.", "The remaining notes are on the crystal's structure and ground state.", "r²SCAN puts the magnetic metals Cr, Fe and Co too low in energy beside many of their compounds, so one that has been made can seem unstable, most of all where that element is among its competing phases.", "r²SCAN can give a metal moments that are too large, or that the real one lacks, and can choose the wrong order."], "values": {"mean_charges_e": {"W": 0.15, "Fe": -1.03, "Al": 1.47}, "charges_of_unlike_sites_e": {"Fe1": -1.63, "Fe2": -0.73}, "mean_basin_volumes_Å3": {"W": 15.8, "Fe": 15.5, "Al": 7.4}}, "structure": {"cell": {"a": 2.958, "c": 8.795}, "sites": [["W", "1a", 0, 0, 0], ["Fe", "1d", 0.5, 0.5, 0.5], ["Fe", "2h", 0.5, 0.5, 0.1742], ["Al", "2g", 0, 0, 0.3381]], "relaxed_in": "r²SCAN", "starting_structure": "a calculated one from the Alexandria database"}, "ground_state": {"method": "r²SCAN", "program": "our DFT code", "energy_above_hull_meV_per_atom": 105, "magnetic_order": "antiferromagnetic"}, "run_times": {"this_property": ["Our DFT code, r²SCAN single point with Bader charges (12 atoms, 576 k-points, spin-polarised): 23 s on 16 vCPUs (AMD EPYC)."]}}